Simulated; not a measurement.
{"material": "amorphous SiO₂/largely crystalline HfO₂ with an oxide layer of 75% Al and 25% Nb", "family": "dipole layers between amorphous silica and largely crystalline hafnia", "design": {"dopant": "Nb", "codopant": "Al", "share": 75}, "added_cations_1e14_per_cm2": {"Al": 5.44, "Nb": 1.81}, "method": "Learned potentials made this structure. NEP89 quenched the two films, and PET-MAD relaxed them, and then, with every mass set to 25 u, melted the middle of the stack at 5000 K, held it at 3200 K for 4.5 ps, cooled it to 1400 K in 9 ps and then to 100 K, and relaxed it. r²SCAN at 500 eV (PAW, Γ point, dipole correction) then relaxed it for up to 12 steps, towards 0.12 eV/Å. Atoms tagged 0 stayed where the potentials put them, and those tagged 2 moved as one body. The undoped stacks' and crystalline oxides' values were calculated beforehand in the DFT code, with the same PAW files. A threshold shift is the vacuum step of a blank, which is the same stack with a layer of HfO₂, less this stack's.", "check_against_measurements": "This method missed its check: for six elements, differences between mean shifts were 0.32 V off, where 0.25 was allowed and predicting no change gives 0.44. That supports a large change's direction, and not its size. The other quantities are unchecked. Measured with Al alone, in other stacks: +40 mV for each 10¹⁴/cm² (Suarez-Segovia et al., IEEE Electron Device Letters), and +0.12 V for 0.56 nm of its oxide (Zheng et al., IEEE Transactions on Electron Devices, 2022). No measured shift was compared for Nb.", "limits": "There is no silicon channel, gate metal or fixed charge, and the layer was put at the interface by hand. The potentials have no explicit long-range electrostatics. PET-MAD's energies favour large dipoles more than r²SCAN's do, so it probably exaggerates differences between layers. The slab's free faces can set its gap. The melt's height is fixed by an assumed volume for each oxide, which the added thickness mostly repeats.", "note": "This is one small glass. Its step scatters from glass to glass by 0.6 to 1.2 V, depending on the layer, so only the mean of many is a prediction. A state's shares are as the DFT code divides it among the atoms, and another division would give other shares.", "zero_of_the_shifts": "The blank only adds HfO₂ to HfO₂, which should shift nothing, yet its vacuum step lies 0.26 ± 0.05 V from that of the stack with no layer, for an unknown cause. So the zero of these shifts is unsure by about that much, and those from the blank were mostly more negative than the measured ones.", "threshold_shift_of_all_cells_V": {"mean": 0.291, "standard_error": 0.074, "cells": 128, "mean_from_the_stack_with_no_layer": 0.556}, "r2SCAN": {"vacuum_step_hafnia_less_silica_eV": -2.657, "slab_gap_eV": 3.497, "highest_filled_state_shares": {"Si": 0.03, "O": 0.95, "Hf": 0.01, "Al": 0.01, "Nb": 0.0}, "lowest_empty_state_shares": {"Si": 0.01, "O": 0.33, "Hf": 0.05, "Al": 0.01, "Nb": 0.59}, "threshold_shift_V": 0.352, "largest_force_left_eV_per_angstrom": 0.106, "dopants": {"Al": {"effective_coordination_number": 3.97, "oxygen_bond_angstrom": 1.791, "share_of_its_oxygens_on_Si": 0.38, "share_of_its_oxygens_on_Hf": 0.62}, "Nb": {"effective_coordination_number": 4.63, "oxygen_bond_angstrom": 1.909, "share_of_its_oxygens_on_Si": 0.3, "share_of_its_oxygens_on_Hf": 0.6}}, "Si_O_Si_bridges": 40, "oxygens_on_one_Si": 16, "O_O_bonds": 0}, "structure_from_the_learned_potentials": {"cell_angstrom": [10.5, 10.5, 29.0], "elements": "Si O Si Si Si O O Si O O Si O O O O O Si O Si O O O O Si O Si Si O O O O Si O O O Si Si Si O O O Si Si Si Si O Si O O O O O O Si O O Si O O O O O O O O O Si O O Si O O Hf Hf O O O O Hf O Hf O O O O O O O Hf O O O O Hf Hf O O O Hf Hf O O Hf Hf O O O Hf O O O O O O O Hf Hf O Hf O O O O O O O O Hf O Hf O Hf Hf O O Hf O Hf O Hf O Hf Hf O Al Nb O O O O Al Al O Al O O O O O O O Al Al O O Nb", "tags": "0001010000011000011101010110001101000011101101101010110000110100111010112122212111221112112122221221222122112211222122111122111212112112212211111111111111111111111111", "positions_angstrom": [[4.517, 4.554, 6.263], [3.075, 4.313, 6.956], [4.161, 9.939, 6.28], [5.11, 7.965, 12.749], [8.043, 7.101, 6.346], [4.228, 0.584, 10.322], [4.951, 3.144, 5.606], [3.866, 0.668, 8.761], [1.1, 3.578, 8.623], [8.564, 9.489, 8.711], [5.426, 1.963, 6.623], [8.379, 7.691, 10.634], [9.284, 2.875, 13.012], [9.339, 2.092, 8.351], [1.422, 2.11, 6.516], [8.844, 5.83, 5.749], [1.598, 0.598, 7.096], [5.593, 10.128, 17.921], [3.655, 10.281, 11.605], [9.083, 8.309, 13.334], [9.036, 8.365, 6.408], [3.186, 5.012, 11.248], [6.899, 2.22, 7.189], [1.74, 7.904, 10.636], [2.257, 0.732, 8.575], [3.963, 6.186, 10.426], [9.297, 8.862, 10.061], [7.51, 6.721, 7.843], [4.508, 1.939, 7.977], [8.569, 0.456, 6.454], [0.029, 0.063, 13.6], [9.309, 9.916, 12.828], [5.689, 4.797, 7.37], [4.455, 7.561, 14.157], [2.621, 10.382, 6.06], [6.006, 6.187, 8.142], [9.541, 4.578, 6.464], [8.461, 1.982, 6.97], [2.809, 7.085, 9.678], [5.332, 5.893, 9.594], [4.903, 9.508, 12.338], [9.264, 9.726, 7.244], [1.978, 5.369, 12.333], [0.301, 0.537, 15.151], [1.624, 3.633, 7.07], [2.489, 9.263, 11.132], [7.108, 4.943, 15.112], [5.227, 0.574, 5.808], [4.571, 7.08, 11.596], [0.638, 4.596, 6.205], [0.805, 4.308, 12.092], [5.017, 7.252, 7.421], [9.62, 1.495, 15.62], [2.849, 0.29, 14.234], [9.304, 4.631, 8.098], [4.519, 5.859, 5.272], [5.155, 7.275, 5.795], [0.322, 10.137, 7.289], [9.392, 10.029, 11.233], [3.157, 0.833, 12.736], [6.736, 7.377, 5.411], [8.926, 5.439, 12.277], [4.384, 8.617, 5.373], [4.37, 9.854, 7.919], [0.354, 8.325, 9.876], [9.527, 3.534, 10.486], [9.713, 4.064, 12.008], [8.979, 3.137, 5.948], [0.465, 9.656, 16.116], [10.008, 3.449, 8.983], [2.343, 5.254, 13.895], [1.458, 6.892, 11.897], [3.724, 2.981, 22.208], [1.859, 6.599, 19.66], [8.967, 1.57, 21.723], [3.726, 1.608, 23.682], [1.976, 4.099, 21.906], [5.205, 7.483, 17.935], [0.225, 2.984, 22.203], [2.06, 10.454, 18.086], [5.506, 1.316, 19.688], [0.304, 5.375, 19.273], [5.472, 1.57, 21.722], [3.722, 6.868, 23.653], [6.271, 2.083, 17.953], [0.106, 7.964, 20.062], [3.82, 0.167, 19.782], [1.979, 9.355, 21.894], [5.414, 6.312, 19.577], [4.164, 0.245, 15.198], [7.224, 4.429, 23.727], [7.681, 3.789, 16.163], [3.721, 4.426, 23.728], [0.227, 8.239, 22.174], [5.472, 5.577, 23.292], [8.973, 4.096, 21.911], [8.622, 5.432, 17.872], [3.73, 9.665, 23.712], [8.977, 0.314, 23.3], [0.227, 9.347, 18.302], [5.472, 4.096, 21.916], [0.226, 4.429, 23.721], [7.227, 8.235, 22.178], [3.629, 3.972, 17.978], [0.223, 6.868, 23.646], [5.47, 6.824, 21.7], [3.836, 2.696, 19.901], [8.927, 6.646, 19.503], [5.481, 9.353, 21.897], [1.976, 6.828, 21.696], [8.782, 10.205, 18.23], [5.783, 5.705, 15.678], [7.221, 1.611, 23.684], [0.228, 9.666, 23.712], [0.226, 1.61, 23.673], [8.996, 1.341, 19.639], [3.728, 8.236, 22.176], [7.221, 6.869, 23.655], [7.373, 3.873, 18.359], [3.739, 7.918, 20.06], [8.24, 6.144, 15.021], [9.187, 2.808, 18.24], [8.968, 6.825, 21.697], [7.231, 9.666, 23.718], [7.26, 2.751, 20.119], [0.97, 6.965, 15.55], [7.161, 0.212, 20.052], [1.976, 5.577, 23.285], [9.504, 7.718, 17.74], [7.222, 2.982, 22.209], [0.267, 2.729, 20.116], [3.62, 9.109, 18.426], [8.974, 5.576, 23.287], [5.515, 4.704, 18.254], [7.274, 8.012, 19.701], [5.479, 0.314, 23.301], [1.98, 1.572, 21.721], [9.686, 6.251, 16.365], [8.976, 9.354, 21.895], [1.98, 0.314, 23.298], [3.444, 8.446, 16.386], [2.019, 1.426, 19.57], [8.155, 2.413, 14.554], [3.479, 5.42, 19.542], [7.219, 9.531, 18.754], [5.303, 1.12, 16.43], [4.142, 2.526, 16.635], [0.244, 0.249, 19.775], [3.116, 5.357, 16.698], [6.571, 1.372, 15.209], [1.821, 8.495, 15.563], [0.225, 3.753, 18.392], [7.938, 10.457, 13.569], [8.339, 7.022, 12.211], [6.977, 3.997, 13.848], [6.57, 8.56, 15.612], [1.839, 7.938, 18.204], [0.413, 4.647, 16.53], [1.768, 1.229, 15.026], [6.735, 7.709, 12.945], [2.292, 9.291, 14.117], [7.483, 8.829, 14.144], [1.827, 5.359, 15.548], [1.82, 2.956, 18.181], [7.259, 5.448, 19.894], [5.092, 7.435, 15.958]]}, "structure_after_r2SCAN": {"cell_angstrom": [10.5, 10.5, 29.0], "elements": "Si O Si Si Si O O Si O O Si O O O O O Si O Si O O O O Si O Si Si O O O O Si O O O Si Si Si O O O Si Si Si Si O Si O O O O O O Si O O Si O O O O O O O O O Si O O Si O O Hf Hf O O O O Hf O Hf O O O O O O O Hf O O O O Hf Hf O O O Hf Hf O O Hf Hf O O O Hf O O O O O O O Hf Hf O Hf O O O O O O O O Hf O Hf O Hf Hf O O Hf O Hf O Hf O Hf Hf O Al Nb O O O O Al Al O Al O O O O O O O Al Al O O Nb", "tags": "0001010000011000011101010110001101000011101101101010110000110100111010112122212111221112112122221221222122112211222122111122111212112112212211111111111111111111111111", "positions_angstrom": [[4.517, 4.554, 6.263], [3.075, 4.313, 6.956], [4.161, 9.939, 6.28], [5.208, 8.145, 12.843], [8.043, 7.101, 6.346], [4.309, 0.608, 10.295], [4.951, 3.144, 5.606], [3.866, 0.668, 8.761], [1.1, 3.578, 8.623], [8.564, 9.489, 8.711], [5.426, 1.963, 6.623], [8.448, 7.929, 10.762], [9.332, 3.136, 12.999], [9.339, 2.092, 8.351], [1.422, 2.11, 6.516], [8.844, 5.83, 5.749], [1.598, 0.598, 7.096], [5.847, 10.758, 17.961], [3.737, 10.474, 11.661], [9.187, 8.662, 13.363], [9.036, 8.365, 6.408], [3.261, 5.244, 11.36], [6.899, 2.22, 7.189], [1.804, 8.131, 10.718], [2.257, 0.732, 8.575], [4.063, 6.38, 10.516], [9.362, 9.047, 10.102], [7.51, 6.721, 7.843], [4.508, 1.939, 7.977], [8.569, 0.456, 6.454], [0.107, 0.415, 13.621], [9.397, 10.262, 12.814], [5.689, 4.797, 7.37], [4.526, 7.789, 14.269], [2.621, 10.382, 6.06], [6.006, 6.187, 8.142], [9.541, 4.578, 6.464], [8.461, 1.982, 6.97], [2.933, 7.342, 9.812], [5.344, 5.968, 9.612], [4.952, 9.68, 12.43], [9.264, 9.726, 7.244], [2.023, 5.599, 12.393], [0.468, 1.047, 15.088], [1.624, 3.633, 7.07], [2.505, 9.486, 11.295], [7.403, 5.487, 15.214], [5.227, 0.574, 5.808], [4.789, 7.208, 11.679], [0.638, 4.596, 6.205], [0.893, 4.503, 12.108], [5.017, 7.252, 7.421], [9.822, 2.014, 15.627], [3.053, 0.872, 14.203], [9.304, 4.631, 8.098], [4.519, 5.859, 5.272], [5.155, 7.275, 5.795], [0.322, 10.137, 7.289], [9.502, 10.284, 11.21], [3.377, 1.211, 12.654], [6.736, 7.377, 5.411], [9.057, 5.688, 12.256], [4.384, 8.617, 5.373], [4.37, 9.854, 7.919], [0.426, 8.517, 9.928], [9.589, 3.652, 10.498], [9.802, 4.292, 11.972], [8.979, 3.137, 5.948], [0.733, 10.275, 16.174], [10.008, 3.449, 8.983], [2.353, 5.551, 13.968], [1.492, 7.111, 11.962], [3.971, 3.74, 22.281], [2.07, 7.346, 19.745], [9.214, 2.329, 21.796], [3.973, 2.368, 23.756], [2.224, 4.858, 21.979], [5.402, 8.091, 18.034], [0.472, 3.744, 22.277], [2.306, 11.154, 18.171], [5.751, 2.082, 19.758], [0.519, 6.113, 19.379], [5.72, 2.33, 21.795], [3.969, 7.628, 23.726], [6.564, 2.721, 17.996], [0.35, 8.72, 20.129], [4.096, 0.897, 19.814], [2.226, 10.115, 21.967], [5.632, 6.977, 19.68], [4.326, 0.996, 15.225], [7.472, 5.188, 23.8], [7.992, 4.338, 16.25], [3.968, 5.186, 23.802], [0.475, 8.998, 22.248], [5.72, 6.336, 23.365], [9.22, 4.855, 21.985], [8.85, 6.132, 17.916], [3.977, 10.424, 23.786], [9.224, 1.074, 23.373], [0.47, 10.063, 18.368], [5.719, 4.856, 21.989], [0.474, 5.188, 23.794], [7.474, 8.995, 22.252], [3.86, 4.69, 18.011], [0.471, 7.628, 23.719], [5.717, 7.583, 21.773], [4.077, 3.435, 19.998], [9.15, 7.366, 19.557], [5.729, 10.113, 21.97], [2.224, 7.588, 21.769], [9.032, 10.91, 18.325], [6.142, 6.232, 15.894], [7.469, 2.37, 23.757], [0.476, 10.426, 23.786], [0.473, 2.369, 23.746], [9.239, 2.052, 19.723], [3.976, 8.996, 22.249], [7.469, 7.628, 23.728], [7.622, 4.55, 18.4], [3.957, 8.649, 20.142], [8.558, 6.651, 15.047], [9.455, 3.513, 18.34], [9.216, 7.584, 21.77], [7.478, 10.425, 23.791], [7.499, 3.487, 20.186], [1.248, 7.578, 15.598], [7.387, 0.941, 20.129], [2.223, 6.336, 23.358], [9.765, 8.409, 17.794], [7.469, 3.742, 22.282], [0.527, 3.475, 20.198], [3.869, 9.801, 18.486], [9.221, 6.336, 23.36], [5.732, 5.312, 18.442], [7.532, 8.753, 19.787], [5.726, 1.074, 23.374], [2.227, 2.332, 21.794], [9.949, 6.928, 16.435], [9.224, 10.113, 21.968], [2.227, 1.074, 23.371], [3.705, 9.126, 16.456], [2.277, 2.145, 19.646], [8.324, 2.926, 14.642], [3.656, 6.147, 19.553], [7.461, 10.257, 18.838], [5.507, 1.715, 16.511], [4.403, 3.177, 16.788], [0.496, 0.994, 19.84], [3.473, 6.089, 16.641], [6.833, 1.806, 15.323], [2.079, 9.114, 15.667], [0.48, 4.479, 18.505], [8.006, 10.79, 13.513], [8.466, 7.278, 12.337], [7.167, 4.539, 13.968], [6.639, 9.005, 15.606], [2.079, 8.632, 18.246], [0.697, 5.346, 16.711], [1.884, 1.81, 14.85], [6.84, 7.95, 13.073], [2.552, 9.851, 14.202], [7.571, 9.2, 14.136], [2.061, 5.964, 15.604], [2.077, 3.678, 18.277], [7.508, 6.18, 19.955], [5.204, 7.875, 16.058]]}, "run_times": ["melt and quench of 2 cells with the learned potential PET-MAD, 64 runs (166 atoms): 2,433 to 7,485 s each on 4 vCPUs (AMD EPYC, Intel Xeon).", "r²SCAN relaxation, 128 runs (166 atoms): 93 to 1,123 s each on 16 vCPUs (AMD EPYC, Intel Xeon).", "HSE06 single point, 4 runs (166 atoms): 483 to 681 s each on 16 vCPUs (AMD EPYC)."]}